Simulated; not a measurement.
{"formula": "SnO2", "space_group": "P4_2/mnm", "property": "point defect", "of": {"defect": "Ca on Sn's site"}, "method": {"name": "DD-RSH-CAM supercell at one k-point, with the atoms relaxed from where r²SCAN left them after a search in PBEsol, and corrected for its size, with r²SCAN's changes of energy in a larger supercell of 144 atoms", "program": "VASP 6.6.1, with our DFT code for the band gap and the permittivities, and pydefect 0.10.1 for the correction", "known_error": "This sort of defect wasn't checked systematically, but donors' levels deeper than 0.1 eV were 0.4 eV from measured ones on average, and anion vacancies' 0.2 eV; those tests had no larger supercell and no relaxation in the hybrid. This method failed a later check on impurities of many sorts, though it would have passed without the cases in Ge. It missed 6 of 24 measured levels, and we allowed at most a fifth. With each missed one put at a band edge, it was off by 19% of the gap on average, and a guess of mid-gap by 28%. That leaves out 82 more, which it hadn't settled or hadn't been run for. Of the 17 in hosts other than Ge it missed 3, and was off by 14%, against that guess's 25%."}, "notes": ["Charges from +2 to −2 were calculated, in a supercell of 72 atoms whose images lie 9.5 Å apart. There, at one mean-value k-point, away from Γ, VASP relaxed 22 defect structures with PBEsol, and then, with r²SCAN, the best at each charge that the defect held. A relaxation stops, often at its first step in the second functional, once it is predicted to gain under 4 meV more in the first or 8 meV in the second, and that gain is counted. One that runs out of steps may have up to 50 meV left. The size correction (after Kumagai and Oba) uses a static permittivity of 9.6 to 11.9 by axis.", "Only the nearest neighbours are listed, so longer bonds may be left out.", "In our tests on nine oxides of Zn, Cd or main-group metals, DD-RSH-CAM's gap was always wider than the measured one, by 0.7 eV on average. So this gap may be too wide, and levels may lie nearer one edge or both than is given.", "The remaining notes are on the crystal's structure and ground state.", "The gap of an oxide of Zn, Cd, In or tetravalent Sn in r²SCAN is often half the real one."], "caution": "Some of these results are doubtful; see the notes after them.", "values": {"host_band_gap_eV": 4.15, "stable_charges": null, "transition_levels": [{"charges": "+1/-1", "above_valence_band_eV": null, "below_conduction_band_eV": null}, {"charges": "-1/-2", "above_valence_band_eV": 2.47, "below_conduction_band_eV": 1.68}]}, "structure": {"cell": {"a": 4.76, "c": 3.201}, "sites": [["Sn", "2a", 0, 0, 0], ["O", "4f", 0.3059, 0.3059, 0]], "relaxed_in": "r²SCAN", "starting_structure": "a measured one from the Crystallography Open Database"}, "ground_state": {"method": "r²SCAN", "program": "our DFT code", "energy_above_hull_meV_per_atom": 0, "magnetic_order": "none"}, "notes_on_the_results": {"notes": ["VASP then relaxed the perfect cell and six of the defect's structures in DD-RSH-CAM, on the same lattice. The perfect cell's atoms moved by up to 0.01 Å, which gained 0.01 eV, and the defect's structures were given the same moves beforehand. The valence-band top is the perfect cell's highest level, moved by r²SCAN's step from its k-point to the true top. The gap of 4.15 eV is DD-RSH-CAM's by our DFT code on r²SCAN's structure, plus the 0.01 eV by which relaxing widened it at the cell's k-point. These values leave out spin–orbit coupling, which hardly changes the ground state's gap. DD-RSH-CAM's share of exact exchange falls from 100% at short range to 24% at long range, which is the inverse of the crystal's electronic permittivity, and is half way between at 0.3 Å.", "At a charge of 0 it was run only without spin, between two states that have spin. So a lower state there may have been missed, and the level that skips it isn't settled.", "With r²SCAN, VASP also relaxed the states that are stable or nearly so in a larger supercell, of 144 atoms whose images lie 13.5 Å apart, and corrected them likewise. That changed their energies by −0.09 eV at +1, −0.07 eV at 0, +0.02 eV at −1 and +0.08 eV at −2. DD-RSH-CAM wasn't run in that cell, and its energies at those charges are given the same changes.", "As the Fermi level rises through the gap, the defect's charge seems to go from +1 to −1, then −2. (+1/−1) isn't settled, and came out 1.56 eV above the valence-band top and 2.58 eV below the conduction-band bottom. It takes more than one electron at once (negative U), and there the charge 0 lies 0.28 eV higher. (−1/−2) lies 2.47 eV above the valence-band top and 1.68 eV below the conduction-band bottom.", "Counting from the valence-band top, the study from r²SCAN's energies, in HSE06's gap of 2.8 eV, has (0/−1) unsettled at 0.15 eV; (−1/−2) at 1.50 eV. That puts (−1/−2) 1.34 eV below HSE06's conduction-band bottom. That study's energy at a charge of −1 isn't plain r²SCAN's, whose self-interaction tends to spread a carrier. The trapped hole's energy is taken from its orbital, as calculated in the same structure without that carrier.", "At a charge of −2, it has 6 O at 2.22 to 2.27 Å, where Sn had 6 O at 2.06 Å. At a charge of −1, with one unpaired electron and 88% of the atoms' spin on one O, it has 6 O at 2.20 to 2.38 Å, where Sn had 6 O at 2.06 Å. At a charge of +1, with one unpaired electron and 86% of the atoms' spin on two O, it has 6 O at 2.08 to 2.47 Å, where Sn had 6 O at 2.06 Å, and lies 0.4 Å off the site, and one O atom has moved 1.5 Å off its site, and two O have formed a bond of 1.30 Å.", "At a charge of +2 the run of a structure that isn't among the stable ones in r²SCAN didn't finish soundly, and is left out.", "The defect's own relaxation in DD-RSH-CAM gained 1.08 eV at +1, 0.10 eV at 0, 0.06 eV at −1 and 0.03 eV at −2. With self-interaction taken out, the study in r²SCAN traps a hole 1.50 eV from the valence-band top, at a charge of −1. Methods can differ by half an eV or more on such a carrier, even on one structure.", "The following capture's numbers are only for information, and aren't settled, since one of its two states isn't counted as stable. At a charge of +1 the defect can capture an electron from the conduction-band bottom, which frees 2.30 eV. The atoms then move, by 3.2 amu^½ Å in mass-weighted distance, and give 1.80 eV to phonons, so the emission peaks at 0.50 eV. Of that relaxation, 0.31 eV is the correction for the cell's size, mostly for the ions' polarisation beyond it. The motion and its forces are only those within the cell. By the forces that set off that motion, the phonons' mean energy is 93 meV, and so the Huang–Rhys factor is 19. That makes the band 0.96 eV wide at half its height in the cold, and 0.99 eV at 300 K. The two states' parabolas cross 0.04 eV up, which is the classical barrier to capture without light. Any error in DD-RSH-CAM's gap passes into these energies. This capture is at the level (+1/0), 1.84 eV above the valence-band top and 2.30 eV below the conduction-band bottom. That isn't among the levels above, since the state at a charge of 0 misses being stable by 0.28 eV where it comes nearest. In that state, it has 6 O at 2.11 to 2.36 Å, where Sn had 6 O at 2.06 Å, and lies 0.3 Å off the site, and one O atom has moved 1.2 Å off its site, and two O have formed a bond of 1.46 Å.", "In r²SCAN another spin lay about as low at a charge of 0. The hybrid wasn't run with that spin, so such a charge may be more stable than it seems here.", "This defect has no settled list of stable charges in HSE06 or DD-RSH-CAM, so the functionals aren't compared on those, or on whether it has donor or acceptor levels. The one level that can be compared is (−1/−2): r²SCAN, HSE06 and DD-RSH-CAM put it 53%, 40% and 60% of the way up their gaps, and differ by 20% of the gap. Levels that aren't settled in r²SCAN, HSE06 or DD-RSH-CAM are left out of this comparison, and the functionals may differ more on those. These results aren't independent: each hybrid starts from r²SCAN's structures and spins and tries no other charge, and r²SCAN takes HSE06's band edges.", "Across a series of dopants on Sn's site in this crystal, r²SCAN, HSE06 and DD-RSH-CAM only partly agree on the trend of the levels that all three give as values. Among 12 dopants, 15 pairs of those levels have the same charges and lie at least 5% of the gap apart in some functional, and all three put 10 of these pairs in the same order. That leaves out any level that one of them doesn't settle, on which they may agree less. On whether a dopant can turn positive, negative, both or neither anywhere in the gap, they agree for 8 of the 12 whose stable charges all three give."]}, "run_times": {"this_property": ["Our DFT code, r²SCAN DFPT permittivity and Born charges with their ground state (6 atoms, 192 k-points, further k-points of its own for the field's response): 23 s on 4 vCPUs (Intel Xeon 6975P-C).", "Our DFT code, RPA@r²SCAN dielectric matrix at one q-point with its ground state (6 atoms, 8 k-points, 651 empty bands, 150 eV screening cutoff): 4 s on 4 vCPUs (AMD EPYC).", "Our DFT code, DD-RSH-CAM single point (6 atoms, 175 k-points): 8 s on 16 vCPUs (AMD EPYC).", "Our DFT code, r²SCAN single point (6 atoms, 175 k-points): 2 s on 4 vCPUs (AMD EPYC).", "Our DFT code, HSE06 single point (6 atoms, 175 k-points): 9 s on 16 vCPUs (AMD EPYC).", "Our DFT code, r²SCAN single point with band energies (6 atoms, 250 k-points, bands at 4 k-points): 5 s on 4 vCPUs (AMD EPYC).", "Our DFT code, r²SCAN DFPT Γ-point phonons, permittivity and Born charges with their ground state (6 atoms, 192 k-points, further k-points of its own for the field's response): 4 s on one H100 GPU.", "pydefect, finite-size charge corrections, 36 runs: 2 to 4 s each on 4 vCPUs, summing to 99 s.", "Its runs, timed or not, include those on the perfect crystal, and the semilocal search for the defect's structures."]}}